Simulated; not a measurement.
{"formula": "Sr9Ge3N2", "space_group": "P-3m1", "property": "band gap", "method": {"name": "HSE06, without phonons or spin–orbit coupling", "program": "dft", "known_error": "In our tests HSE06 left no gap in two magnets that are measured to have one of about 1 eV or more."}, "notes": ["The calculation keeps the crystal's symmetry, so it could miss a gap that needs orbitals or charges to order, or atoms to pair.", "The remaining notes are on the crystal's structure and ground state.", "r²SCAN can give a metal moments that are too large, or that the real one lacks, and can choose the wrong order."], "structure": {"cell": {"a": 7.279, "c": 8.94}, "sites": [["Sr", "3e", 0.5, 0, 0], ["Sr", "6i", 0.1729, 0.8271, 0.3246], ["Ge", "1a", 0, 0, 0], ["Ge", "2d", "1/3", "2/3", 0.6616], ["N", "2d", "1/3", "2/3", 0.1719]], "relaxed_in": "r²SCAN", "starting_structure": "a guess, made by putting other elements into a known structure and scaling its cell"}, "values": {"band_gap_eV": 0.0}, "ground_state": {"method": "r²SCAN", "program": "dft", "energy_above_hull_meV_per_atom": 33, "band_gap_eV": 0.0, "magnetic_order": "ferromagnetic"}, "notes_on_the_results": {"notes": ["Neither spin has a gap at the Fermi level in HSE06."]}, "run_times": {"this_property": ["HSE06 single point with band energies (14 atoms, 36 k-points, bands at 8 k-points, spin-polarised): 75 s on 16 vCPUs (AMD EPYC)."]}}